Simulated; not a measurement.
{"formula": "Y2Ir5InB2", "space_group": "P4/mbm", "property": "Mössbauer parameters", "of": {"nucleus": "193Ir"}, "method": {"name": "r²SCAN", "program": "dft", "known_error": "These runs use's own PAW data, which differ from the ground state's."}, "notes": ["Spin–orbit coupling is left out, which can move the gradients at and beside Ir and In. In our tests it moved some heavy elements' by next to nothing, and Bi's in Bi₂Se₃ by over half."], "structure": {"cell": {"a": 9.712, "c": 3.183}, "sites": [["Y", "4g", 0.1775, 0.6775, 0], ["Ir", "2c", 0, 0.5, 0.5], ["Ir", "8j", 0.0694, 0.2274, 0.5], ["In", "2a", 0, 0, 0], ["B", "4g", 0.3799, 0.8799, 0]], "relaxed_in": "r²SCAN", "starting_structure": "a calculated one from the Alexandria database"}, "values": {"sites": {"Ir1": {"isomer_shift_mm_per_s": 0.15, "quadrupole_splitting_mm_per_s": 2.96, "Vzz_1e21_V_per_m2": 17.8, "asymmetry": 0.69, "Vzz_axis": "along c"}, "Ir2": {"isomer_shift_mm_per_s": -0.4, "quadrupole_splitting_mm_per_s": -1.52, "Vzz_1e21_V_per_m2": -9.32, "asymmetry": 0.6, "Vzz_axis": "at right angles to c"}}, "mean_isomer_shift_mm_per_s": -0.29}, "ground_state": {"method": "r²SCAN", "program": "dft", "energy_above_hull_meV_per_atom": 0, "magnetic_order": "none"}, "notes_on_the_results": {"notes": ["The parameters are for atoms at rest. Velocities are for the γ ray of 73 keV. The splitting has the sign of eQVzz, for the ground level's tabulated quadrupole moment Q of +751 mb (Stone, IAEA, INDC(NDS)-0833, 2021). A site's number counts its element's sites in the structure's order.", "By Löwdin's projections in the DFT code, Ir1's d orbitals hold 7.88 electrons, and dxy + dx²−y² − (dxz + dyz)/2 − dz² is +0.05, with z along the axis of Vzz; Ir2's d orbitals hold 8.01 electrons, and dxy + dx²−y² − (dxz + dyz)/2 − dz² is +0.12, with z along the axis of Vzz. These counts move charge from anions to cations, so they compare only between sites with like neighbours, and to about 0.03 electron. A positive imbalance makes Vzz more positive, but uneven p orbitals, which aren't counted, often outweigh it.", "The isomer shift is against Ir metal, from the density at the nucleus by a straight line that is fitted to the measured shifts of 7 sites. So few sites make the known error itself unsure, and five of them are complex ions, which we calculated in salts of our own choice."]}, "run_times": {"this_property": ["r²SCAN single point with electric field gradients (20 atoms, 640 k-points): 2.8 min on 4 vCPUs (Intel Xeon).", "r²SCAN single point with electric field gradients on a coarser k-mesh as a check (20 atoms, 288 k-points): 86 s on 4 vCPUs (Intel Xeon).", "r²SCAN single point (20 atoms, 288 k-points): 11 s on 16 vCPUs (AMD EPYC).", "Together these used 20 vCPU-minutes."]}}